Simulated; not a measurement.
{"formula": "C22H36N4O8", "space_group": "P-1", "property": "band gap", "method": {"name": "HSE06, without phonons or spin–orbit coupling, but for the values that name the coupling", "program": "dft", "known_error": "In our tests on crystals of molecules or rare-gas atoms, HSE06's gap was 2 to 4.6 eV narrower than our G₀W₀'s and 3.8 narrower than one measured band gap, though 0.3 above one edge of absorption."}, "notes": ["Coordinates of k are in the reciprocal axes of the conventional cell."], "values": {"band_gap_eV": 4.9, "gap_type": "direct", "valence_top_at": "zone-boundary point k = (0.5, 0, 0.5)", "conduction_bottom_at": "zone-boundary point k = (0.5, 0, 0.5)", "least_direct_gap_eV": 4.9, "band_gap_with_spin_orbit_eV": 4.9}, "structure": {"cell": {"a": 7.644, "b": 9.038, "c": 9.102, "alpha": 72.05, "beta": 76.2, "gamma": 79.05}, "sites": [["C", "2i", 0.0076, 0.2565, 0.4732], ["C", "2i", 0.0525, 0.5985, 0.6205], ["C", "2i", 0.0987, 0.2579, 0.2183], ["C", "2i", 0.1034, 0.1661, 0.371], ["C", "2i", 0.1761, 0.2208, 0.0679], ["C", "2i", 0.2929, 0.9669, 0.7392], ["C", "2i", 0.3147, 0.6986, 0.1849], ["C", "2i", 0.3215, 0.651, 0.9435], ["C", "2i", 0.3576, 0.1257, 0.681], ["C", "2i", 0.4196, 0.6983, 0.7746], ["C", "2i", 0.4382, 0.7149, 0.2841], ["H", "2i", 0.0157, 0.7791, 0.3999], ["H", "2i", 0.0301, 0.5059, 0.8648], ["H", "2i", 0.1279, 0.4952, 0.5893], ["H", "2i", 0.1689, 0.0472, 0.403], ["H", "2i", 0.1829, 0.7118, 0.9585], ["H", "2i", 0.1928, 0.9612, 0.673], ["H", "2i", 0.2088, 0.8, 0.1673], ["H", "2i", 0.2276, 0.9461, 0.8637], ["H", "2i", 0.2472, 0.593, 0.2472], ["H", "2i", 0.2438, 0.2176, 0.6904], ["H", "2i", 0.312, 0.5249, 0.9777], ["H", "2i", 0.3413, 0.6707, 0.7014], ["H", "2i", 0.3622, 0.7117, 0.4028], ["H", "2i", 0.4011, 0.1275, 0.8959], ["H", "2i", 0.4309, 0.146, 0.5591], ["H", "2i", 0.4193, 0.9595, 0.2033], ["H", "2i", 0.4494, 0.3803, 0.7102], ["H", "2i", 0.4446, 0.3675, 0.238], ["O", "2i", 0.1474, 0.3204, 0.9418], ["O", "2i", 0.2696, 0.0873, 0.0735], ["O", "2i", 0.4215, 0.6868, 0.0386], ["O", "2i", 0.4497, 0.858, 0.7178], ["N", "2i", 0.003, 0.4006, 0.2267], ["N", "2i", 0.4802, 0.1364, 0.7809]], "relaxed_in": "r²SCAN+rVV10", "starting_structure": "a measured one from the Crystallography Open Database"}, "ground_state": {"method": "r²SCAN+rVV10", "program": "dft", "energy_above_hull_meV_per_atom": 179, "band_gap_eV": 4.09, "magnetic_order": "none"}, "notes_on_the_results": {"notes": ["Spin–orbit coupling doesn't change the gap in r²SCAN on this structure, and so is taken not to change HSE06's.", "The remaining notes are on the crystal's structure and ground state.", "Its volume ends 6% smaller than in the measured structure from which it began. The calculation leaves out thermal and zero-point expansion."]}, "run_times": {"this_property": ["HSE06 single point with band energies (70 atoms, 8 k-points, bands at 4 k-points): 25 s on 16 vCPUs (Intel Xeon).", "r²SCAN single point, 2 runs (70 atoms): 13 s (3×3×3 k-mesh) and 23 s (64 k-points) on 16 vCPUs (Intel Xeon).", "r²SCAN single point with band energies, 2 runs (70 atoms, 3×3×3 k-mesh): 17 s (bands at 24 k-points) and 27 s (bands at 93 k-points) on 16 vCPUs (AMD EPYC).", "r²SCAN+SOC single point with band energies (70 atoms, 3×3×3 k-mesh, with a search for the band edges over many further k-points): 29 s on 16 vCPUs (Intel Xeon).", "Together these used 36 vCPU-minutes.", "Of these, the runs added for a study of the band edges with spin–orbit coupling (methods run: r²SCAN, r²SCAN+SOC) used 29 vCPU-minutes.", "A calculation may also rest on runs that weren't added for it."]}}